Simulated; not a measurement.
{"formula": "BaAl2Se2S2", "space_group": "Cccm", "property": "band gap under pressure", "method": {"name": "r²SCAN+rVV10, from cells of slightly less and more volume with the shape and atoms relaxed, at 0 K", "program": "dft", "known_error": "In our tests of r²SCAN on nine mostly stiff crystals without moments, the gap's dE/d ln V was on average 1.0 eV from the measured one and its dE/dP 7 meV per GPa, though a soft crystal's error per GPa can be many times that."}, "notes": ["The remaining notes are on the crystal's structure and ground state.", "The gap in r²SCAN+rVV10 is typically 20 to 30% too narrow, by our tests."], "values": {"gap_slope_with_pressure_meV_per_GPa": -29.3, "gap_slope_with_log_volume_eV": 1.03, "least_direct_gap_slope_with_log_volume_eV": 1.03, "hydrostatic_bulk_modulus_GPa": 35.0}, "structure": {"cell": {"a": 6.068, "b": 11.181, "c": 11.15}, "sites": [["Ba", "4a", 0, 0, 0.25], ["Al", "8l", 0.0075, 0.2589, 0], ["Se", "8k", 0.25, 0.25, 0.3374], ["S", "8l", 0.235, 0.0963, 0]], "relaxed_in": "r²SCAN+rVV10", "starting_structure": "a calculated one, made by putting other elements into a structure from the Materials Project or the Crystallography Open Database and relaxing it with the learned potential PET-OMat"}, "ground_state": {"method": "r²SCAN+rVV10", "program": "dft", "energy_above_hull_meV_per_atom": 7, "band_gap_eV": 3.64, "magnetic_order": "none"}, "notes_on_the_results": {"notes": ["With 2% less and more volume (steps of 0.02 in ln V), and the shape and atoms relaxed, the pressure changes by +0.73 and −0.66 GPa, which is a bulk modulus of 35.0 GPa. Each 1% of volume changes a by 0.19%, b by 0.40% and c by 0.42%.", "The r²SCAN+rVV10 gap changes by −23 meV when squeezed and by +18 meV when stretched, so dE/d ln V is 1.03 eV and dE/dP is −29.3 meV per GPa.", "The gap stays direct, so the least direct gap has nearly the same slope."]}, "run_times": {"this_property": ["r²SCAN+rVV10 relaxation in a fixed cell, 8 runs (14 atoms, 108 k-points): from 8 s (1 step) to 23 s (3 steps) on 16 vCPUs (AMD EPYC), summing to 2.0 min.", "r²SCAN+rVV10 single point with band energies, 3 runs (14 atoms, 24 k-points, bands at 23 k-points): 14 to 16 s each on 4 vCPUs (AMD EPYC), summing to 45 s.", "Together these used 35 vCPU-minutes."]}}